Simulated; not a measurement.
{"formula": "C10H6CuN4O4", "space_group": "P2_1/c", "property": "relaxed structure and formation energy", "method": {"name": "r²SCAN+rVV10", "program": "dft", "known_error": "On molecular and organic crystals with hydrogen in our tests, none with a Hubbard U, it put 14 formation energies 0.1 eV per atom below their measured enthalpies, and made volumes 5% too small, on average. Its competing phases and elements may have used any of our builds. Put on one zero, their energies agreed within 0.13 meV per atom in nine of ten, but about one magnetic run in fifty ended in another state."}, "notes": ["The hull is built from a list of measured and predicted phases of these elements, in the same method. Most of those were relaxed by a learned potential and then loosely by DFT, which in a few left the potential's cell as it was.", "In our tests the cohesive energies of 22 transition metals missed by 0.4 eV per atom on average, and a compound carries its elements' errors in proportion.", "The formation energy leaves out zero-point energy, which matters with so much hydrogen.", "The cohesive energy is relative to free atoms, and not to free molecules.", "An organic compound can lie far above the hull and still keep, since its bonds change only over high barriers.", "The groups are judged by their atoms' distances, and leave out bonds to metals.", "A label such as C1 counts that element's sites, in the structure's order.", "The formation energy is relative to fcc Cu, graphite, O₂ molecules, N₂ molecules and H₂ molecules.", "Our list of phases has no other structure of this formula, so none was compared.", "r²SCAN binds monovalent Cu in oxides too weakly against divalent Cu and the metal, by about 0.1 eV for each Cu atom in our test against measurement. So it makes Cu₂O unstable against CuO and Cu, though the real one is stable.", "Without a U, the gap in r²SCAN+rVV10 of a compound with moments on an open d shell can be several times too narrow.", "r²SCAN+rVV10 can choose the wrong magnetic order, or give one to a crystal that really has none."], "caution": "Some of these results are doubtful; see the notes after them.", "structure": {"cell": {"a": 5.112, "b": 13.039, "c": 7.338, "beta": 91.19}, "sites": [["Cu", "2a", 0, 0, 0], ["C", "4e", 0.0174, 0.2274, 0.0474], ["C", "4e", 0.0842, 0.6762, 0.9904], ["C", "4e", 0.3241, 0.6714, 0.0825], ["C", "4e", 0.3344, 0.6559, 0.607], ["C", "4e", 0.4525, 0.5572, 0.6798], ["O", "4e", 0.3065, 0.0221, 0.157], ["O", "4e", 0.3289, 0.0574, 0.7467], ["N", "4e", 0.1093, 0.6438, 0.5122], ["N", "4e", 0.4498, 0.7446, 0.6417], ["H", "4e", -0.0202, 0.6082, 0.9455], ["H", "4e", 0.1967, 0.2163, 0.1267], ["H", "4e", 0.4168, 0.5985, 0.1128]], "relaxed_in": "r²SCAN+rVV10", "before_relaxation": {"source": "a measured one from the Crystallography Open Database", "space_group": "P2_1/c", "cell": {"a": 5.141, "b": 13.262, "c": 7.673, "beta": 94.03}, "sites": [["Cu", "2a", 0, 0, 0], ["C", "4e", 0.0103, 0.2255, 0.0477], ["C", "4e", 0.0948, 0.6811, 0.9891], ["C", "4e", 0.3314, 0.6771, 0.0852], ["C", "4e", 0.3391, 0.6535, 0.6096], ["C", "4e", 0.4575, 0.5552, 0.6793], ["O", "4e", 0.3109, 0.0222, 0.1527], ["O", "4e", 0.3226, 0.0544, 0.7483], ["N", "4e", 0.1118, 0.6422, 0.5134], ["N", "4e", 0.4563, 0.7401, 0.6465], ["H", "4e", 0.0094, 0.6226, 0.9505], ["H", "4e", 0.167, 0.2201, 0.1153], ["H", "4e", 0.4074, 0.6144, 0.1084]]}}, "values": {"formation_energy_eV_per_atom": -0.271, "energy_above_hull_meV_per_atom": 232, "cohesive_energy_eV_per_atom": 5.3, "band_gap_eV": 1.74, "gap_is_direct": false, "least_direct_gap_eV": 2.13, "density_g_per_cm3": 2.1, "volume_Å3_per_atom": 9.78, "magnetic_order": "ferromagnetic", "kind_of_order_is_decided_in_this_method": false, "net_moment_μB_per_formula_unit": 1.0, "covalent_groups_of_non_metals_per_formula_unit": {"C5H3N2O2": 2}, "dimensions_of_bonding": 0, "is_polar": false, "nearest_neighbours_Å": {"C–H": 1.08, "C–O": 1.23, "C–N": 1.32, "Cu–O": 1.95}, "neighbours": {"Cu": "4 O (2 at 1.95 and 2 at 2.64 Å) and 2 N at 1.96 Å [CuO₂N₂ square, angles 84 to 96°]", "C1 and C3": "1 H at 1.08 Å, 1 N at 1.34 Å and 1 C at 1.39 Å (N–C–C 120 to 122°)", "C2": "1 H at 1.08 Å and 2 C at 1.39 Å (C–C–C 117°)", "C4": "2 N at 1.32 and 1.34 Å (125° apart) and 1 C at 1.51 Å", "C5": "2 O at 1.23 and 1.28 Å (125° apart) and 1 C at 1.51 Å", "O1": "1 C at 1.28 Å and 1 Cu at 1.95 Å (C–O–Cu 115°)", "O2": "1 C at 1.23 Å and 1 Cu at 2.64 Å (C–O–Cu 106°)", "N1": "2 C at 1.34 Å (119° apart) and 1 Cu at 1.96 Å", "N2": "2 C at 1.32 and 1.34 Å (116° apart)", "H1, H2 and H3": "1 C at 1.08 Å"}, "shortest_distances_of_other_pairs_Å": {"Cu–C": 2.74}, "lowest_mixture_of_other_formulas": [{"formula": "NH4HCO3", "space_group": "Pccn", "share_of_atoms": 0.4, "formation_energy_eV_per_atom": -0.965, "structure_is_from": "the Materials Project"}, {"formula": "C", "share_of_atoms": 0.32}, {"formula": "C3H3O3N3", "space_group": "C2/c", "share_of_atoms": 0.16, "formation_energy_eV_per_atom": -0.711, "structure_is_from": "the Materials Project"}, {"formula": "N2", "space_group": "P4_2/mnm", "share_of_atoms": 0.08, "formation_energy_eV_per_atom": -0.047, "structure_is_from": "the Materials Project"}, {"formula": "Cu", "share_of_atoms": 0.04}], "energy_above_that_mixture_meV_per_atom": 232}, "measured": ["Measured at 291 K: a = 5.141 Å, b = 13.262 Å, c = 7.673 Å and β = 94.03° (Acta Crystallographica E, 2008; COD 2217376). The relaxed volume is 6.3% smaller. In the measured cell, the relaxed fractional coordinates put every atom but H within 0.09 Å of its measured place, and every H within 0.25 Å. A measured place of H is often rough, above all where it was found with X-rays, which hardly see H and put it too near the atom that it is bonded to."], "notes_on_the_results": {"notes": ["DFT reaches this structure both by itself and after a learned potential has taken the relaxation's first steps. No distortion of lower symmetry was looked for, except any that an order of spins or orbitals brings, so the crystal may be unstable against one.", "The lowest orders that were compared lie within 1 meV per magnetic atom of each other, so in this method the crystal would order only below about 10 K, if at all, unless other pairs of spins couple more strongly.", "Its volume ends 6% smaller than in the measured structure from which it began. The calculation leaves out thermal and zero-point expansion.", "The strongest bonds, judged by their lengths, form separate CuC₁₀O₄N₄H₆ groups, and the shortest contact between those is O–H at 2.20 Å. Between atoms other than H it is Cu–O at 2.64 Å.", "The magnetic order is undecided, since the lowest states are too close to rank with confidence.", "The band gap runs from the top of the valence bands at the zone-boundary point k = (0.5, 0, 0) in the majority spin to the bottom of the conduction bands at Γ in the other. The least direct gap within one spin lies at Γ. Here k is in the reciprocal axes of the conventional cell."]}, "run_times": {"relaxation_and_ground_state": ["The learned potential PET-MAD, first guess at the structure, which DFT may not use (50 atoms): 21 s on 4 vCPUs (AMD EPYC).", "r²SCAN+rVV10 single point, 13 runs (spin-polarised): from 8 s (50 atoms, 12 k-points, light settings) to 21 s (100 atoms, 12 k-points, light settings) on 16 vCPUs, summing to 3.2 min.", "r²SCAN+rVV10 single point (50 atoms, 12 k-points, light settings): 20 s on 4 vCPUs (Intel Xeon).", "r²SCAN+rVV10 relaxation, 5 runs (50 atoms, spin-polarised): from 17 s (20 k-points, 2 steps) to 63 s (24 k-points, 14 steps) on 16 vCPUs, summing to 3.5 min.", "r²SCAN+rVV10 single point with band energies, 2 runs (50 atoms, 80 k-points, spin-polarised): 36 s (bands at 28 k-points) and 66 s (bands at 80 k-points) on 16 vCPUs (AMD EPYC).", "Together these used 2.3 vCPU-hours."]}}